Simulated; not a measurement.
{"material": "Fe on CdTe(001)", "family": "semiconductors under one contact", "design": {"semiconductor": "CdTe", "face": "(001)", "contact": "Fe"}, "name": "Fe on CdTe(001)", "semiconductor": "CdTe", "semiconductor_face": "(001)", "contact": "Fe", "contact_structure": "bcc", "contact_space_group": "Im-3m", "spin": "collinear, started from parallel moments", "terminating_element": null, "segregated_element": null, "method": "Periodic cells of alternating semiconductor and contact, each with two interfaces and its own orientation of the contact, which takes the strain. The learned potential PET-MAD chose each cell's endings and arrangement. Our DFT code then relaxed all but the semiconductor's middle in r²SCAN (PAW, 480 eV). That build's own runs of the bulk crystals set its energies and levels against tables of the crystals' lattices, energies of formation and HSE06 band edges. Those tables and the comparison with measurements were made beforehand, with older builds of our DFT code. A barrier joins r²SCAN's Fermi level to the bulk's HSE06 band edges through the electrostatic potential in that middle, with spin–orbit coupling in the valence edge. It and the interface energy are means of the cell's two interfaces. The interface energy is against the bulk semiconductor and the strained contact, whose strain energy is r²SCAN's, at the chemical potentials given, which are in the middle of any range that is left free, and against the pure element for any added atoms. What any stress in that crystal adds to their difference is taken out. The comparison with measurements doesn't test that strain energy. The interface energy with no reservoir has each cell at the potentials that favour it least, of those that the two crystals allow. A relaxation has settled once its forces are under 0.12 eV/Å and the next step promises under 0.03 eV, or once they are under 0.35 eV/Å and two steps have gained under 0.03 eV.", "check_against_measurements": {"summary": "The calculated electron barriers were compared with 84 published values, for cleanly laid metals and a few silicides on 16 semiconductors, and their difference between two semiconductors under one contact was 0.42 eV off (root mean square), or 0.38 eV without two partly finished cases. Diamond, SiC, GaN and ZnO were then set aside, as their barriers had been 0.6 to 1.2 eV off in separate checks of changing the contact, and on the other eleven it was 0.30 eV off, against 0.58 eV for predicting none, with barriers that were 0.16 eV too low on average, and nearly 0.4 eV on ZnS, ZnTe and CdTe. The difference between two contacts on one III–V crystal was worse than predicting none, and so was that between two nitrides or other such compounds on Si or Ge. On Ge, counting a later comparison, six of the seven contacts that were calculated under 0.35 eV measure 0.49 to 0.60. The ordered alloys, InAs, GaSb, AlSb, AlP, BP, BAs, BeTe, CdSe, the polar faces of CdS, compound contacts on any of these but Si and Ge, hole barriers, interface energies and the effect of changing the face are unchecked.", "properties": {"electron barrier": {"bar": "missed, with an error in a change of 0.42 eV, against a bar of 0.40 and 1.50 for predicting no change, once two partly finished cases are counted", "least_change_taken_as_resolved": "0.45 eV"}}, "failed": {"a barrier's change between two contacts on one III–V crystal": "an error in a change of 0.22 eV, against a bar of 0.40 and 0.17 for predicting no change", "a barrier's change between two nitrides or other such compounds on Si or Ge": "an error in a change of 0.36 eV, against a bar of 0.40 and 0.26 for predicting no change"}}, "notes": ["with one cell, the barrier is that of the arrangement found, and another search could give a different one", "every interface is clean and at 0 K; the search lets the outer 3 to 4 Å of each crystal mix, which for a reactive metal can take up most or all of the contact, as that may be only 11 Å thick", "the search is short and can miss the lowest arrangement, and the barriers have no image lowering or band bending", "the k-mesh is shifted to leave out the zone's centre, so states at a band's very edge aren't sampled; a negative barrier means that the Fermi level lies in the band, and its size is rough", "VASP supplied the band edges' small steps from the k-mesh to the true extrema, and the spin–orbit shift"], "caution": "Some of these results are doubtful; see the notes after them.", "electron_barrier_eV": 0.43, "hole_barrier_eV": 0.82, "hse06_band_gap_eV": 1.24, "interface_energy_J_per_m2": 1.42, "interface_energy_with_no_reservoir_J_per_m2": 1.84, "values_are": "means over the cells", "cells_without_a_result": 0, "barrier_standard_error_eV": 0.14, "barrier_standard_error_is": "from the 0.14 eV by which such a contact's cells usually scatter", "chemical_potentials_against_the_elements_eV": {"Cd": -0.57, "Te": -0.57, "Fe": 0.0}, "cells": [{"contact_face": "(100)", "contact_strains_percent": [2.4, 2.4], "area_angstrom2": 43.0, "formula": "Cd14Fe52Te18", "electron_barrier_eV": 0.43, "hole_barrier_eV": 0.82, "interface_energy_J_per_m2": 1.42, "k_mesh": [4, 4, 1], "largest_force_eV_per_angstrom": 0.104, "relaxation_settled": true, "thickest_mixed_layer_angstrom": 0.0, "contact_atoms": 52, "contact_atoms_over_3.6_angstrom_from_the_semiconductors": 36, "structure_from_the_learned_potential": {"lattice_angstrom": [[4.639, 4.639, 0.0], [-4.639, 4.639, 0.0], [-1.558, 1.655, 37.406]], "species": ["Fe", "Fe", "Fe", "Fe", "Fe", "Fe", "Fe", "Fe", "Fe", "Fe", "Fe", "Fe", "Fe", "Fe", "Fe", "Fe", "Te", "Te", "Te", "Cd", "Cd", "Te", "Te", "Cd", "Cd", "Te", "Te", "Cd", "Cd", "Te", "Te", "Cd", "Cd", "Te", "Te", "Cd", "Cd", "Te", "Te", "Cd", "Cd", "Te", "Te", "Cd", "Cd", "Te", "Te", "Te", "Fe", "Fe", "Fe", "Fe", "Fe", "Fe", "Fe", "Fe", "Fe", "Fe", "Fe", "Fe", "Fe", "Fe", "Fe", "Fe", "Fe", "Fe", "Fe", "Fe", "Fe", "Fe", "Fe", "Fe", "Fe", "Fe", "Fe", "Fe", "Fe", "Fe", "Fe", "Fe", "Fe", "Fe", "Fe", "Fe"], "cartesian_positions_angstrom": [[-2.328, 6.622, -15.742], [-2.754, 3.602, -15.748], [4.153, 4.566, -15.714], [0.924, 5.567, -15.664], [0.075, 3.257, -15.62], [2.198, 4.027, -14.55], [-0.337, 7.212, -14.581], [3.007, 6.356, -14.488], [-1.214, 4.972, -14.431], [0.819, 1.257, -14.373], [-3.073, 3.525, -13.538], [0.96, 5.744, -13.393], [0.286, 3.289, -13.259], [4.003, 4.421, -13.205], [-2.025, 6.856, -13.05], [-1.841, 2.019, -12.219], [-1.331, 4.49, -11.784], [0.492, 1.352, -11.625], [2.089, 4.336, -11.477], [0.294, 7.354, -11.254], [0.049, 4.5, -8.983], [0.008, 7.144, -8.337], [-0.022, 1.953, -8.129], [-2.315, 2.334, -6.537], [2.289, 2.331, -6.539], [-2.32, 4.639, -4.92], [2.32, 4.639, -4.92], [4.639, 4.639, -3.28], [-0.0, 4.639, -3.28], [0.0, 2.32, -1.64], [-0.0, 6.959, -1.64], [2.32, 6.959, 0.0], [2.32, 2.32, 0.0], [-2.32, 4.639, 1.64], [2.32, 4.639, 1.64], [4.639, 4.639, 3.28], [-0.0, 4.639, 3.28], [-0.0, 2.32, 4.92], [0.0, 6.959, 4.92], [2.34, 6.96, 6.536], [2.332, 2.354, 6.54], [1.943, 4.666, 8.122], [-2.146, 4.634, 8.338], [4.486, 4.559, 8.988], [-1.906, 4.335, 11.247], [-0.284, 7.169, 11.474], [1.378, 4.112, 11.638], [-0.099, 1.283, 11.828], [2.039, 6.456, 12.208], [-2.389, 6.69, 13.129], [3.296, 4.339, 13.304], [-0.175, 5.268, 13.193], [-3.502, 3.654, 13.41], [-1.066, 3.052, 13.468], [1.2, 3.773, 14.457], [0.334, 1.226, 14.511], [1.791, 6.227, 14.488], [-2.055, 4.935, 14.548], [-0.463, 7.112, 14.541], [3.253, 4.456, 15.653], [-3.468, 3.586, 15.751], [-0.089, 5.158, 15.668], [-1.03, 2.9, 15.697], [2.193, 2.242, 15.693], [-2.014, 4.932, 16.926], [1.864, 6.247, 16.909], [1.271, 3.904, 16.851], [0.333, 1.05, 16.87], [-0.468, 7.092, 16.887], [2.138, 2.2, 18.1], [-3.591, 3.715, 18.154], [-0.025, 5.236, 18.14], [-0.963, 3.04, 18.003], [3.299, 4.37, 18.063], [0.905, 3.575, 19.309], [0.146, 1.179, 19.289], [-0.614, 7.115, 19.355], [-1.955, 4.919, 19.383], [2.336, 6.192, 19.172], [0.62, 5.628, 20.545], [-1.026, 3.058, 20.388], [2.876, 4.295, 20.458], [2.058, 2.057, 20.646], [-3.351, 3.397, 20.532]]}, "structure_relaxed_in_r2scan": {"lattice_angstrom": [[4.639, 4.639, 0.0], [-4.639, 4.639, 0.0], [-1.054, 1.781, 39.777]], "species": ["Fe", "Fe", "Fe", "Fe", "Fe", "Fe", "Fe", "Fe", "Fe", "Fe", "Fe", "Fe", "Fe", "Fe", "Fe", "Fe", "Te", "Te", "Te", "Cd", "Cd", "Te", "Te", "Cd", "Cd", "Te", "Te", "Cd", "Cd", "Te", "Te", "Cd", "Cd", "Te", "Te", "Cd", "Cd", "Te", "Te", "Cd", "Cd", "Te", "Te", "Cd", "Cd", "Te", "Te", "Te", "Fe", "Fe", "Fe", "Fe", "Fe", "Fe", "Fe", "Fe", "Fe", "Fe", "Fe", "Fe", "Fe", "Fe", "Fe", "Fe", "Fe", "Fe", "Fe", "Fe", "Fe", "Fe", "Fe", "Fe", "Fe", "Fe", "Fe", "Fe", "Fe", "Fe", "Fe", "Fe", "Fe", "Fe", "Fe", "Fe"], "cartesian_positions_angstrom": [[-2.242, 6.936, -16.415], [-3.167, 4.17, -16.426], [3.346, 5.077, -16.436], [0.524, 6.002, -16.435], [-0.391, 3.231, -16.45], [1.488, 4.162, -15.083], [-0.366, 7.852, -15.027], [2.37, 6.944, -15.074], [-1.307, 5.13, -15.001], [0.574, 1.362, -15.022], [-3.234, 4.079, -13.572], [0.658, 6.005, -13.526], [-0.394, 3.261, -13.829], [3.265, 5.02, -13.698], [-2.146, 7.128, -13.565], [-2.099, 2.309, -12.286], [-1.192, 4.904, -11.969], [0.449, 1.534, -12.121], [2.253, 4.618, -11.117], [0.152, 7.716, -11.166], [0.177, 4.532, -8.995], [0.008, 7.142, -8.225], [-0.014, 1.959, -8.22], [-2.258, 2.329, -6.56], [2.242, 2.325, -6.567], [-2.32, 4.639, -4.92], [2.32, 4.639, -4.92], [4.639, 4.639, -3.28], [0.0, 4.639, -3.28], [0.0, 2.32, -1.64], [0.0, 6.959, -1.64], [2.32, 6.959, 0.0], [2.32, 2.32, 0.0], [-2.32, 4.639, 1.64], [2.32, 4.639, 1.64], [4.639, 4.639, 3.28], [0.0, 4.639, 3.28], [0.0, 2.32, 4.92], [0.0, 6.959, 4.92], [2.33, 6.895, 6.558], [2.324, 2.394, 6.567], [1.947, 4.653, 8.216], [-2.15, 4.626, 8.228], [4.518, 4.445, 8.996], [-1.59, 4.46, 11.166], [-0.052, 7.006, 11.114], [1.499, 4.161, 12.103], [0.237, 1.165, 11.982], [2.279, 6.708, 12.279], [-2.172, 6.765, 13.548], [3.219, 5.005, 13.824], [0.346, 5.983, 13.692], [-3.306, 3.947, 13.523], [-0.598, 3.21, 13.564], [1.328, 4.035, 15.013], [0.457, 1.276, 14.991], [2.267, 6.878, 15.071], [-1.46, 4.976, 15.017], [-0.515, 7.761, 15.073], [3.196, 5.0, 16.443], [-3.31, 4.087, 16.428], [0.404, 5.904, 16.427], [-0.504, 3.136, 16.416], [2.26, 2.211, 16.408], [-1.448, 4.996, 17.815], [2.258, 6.867, 17.815], [1.331, 4.061, 17.803], [0.413, 1.294, 17.802], [-0.521, 7.781, 17.822], [2.264, 2.216, 19.192], [-3.302, 4.078, 19.204], [0.408, 5.923, 19.193], [-0.517, 3.145, 19.192], [3.188, 5.005, 19.187], [1.336, 4.071, 20.575], [0.407, 1.293, 20.58], [-0.524, 7.787, 20.577], [-1.444, 5.002, 20.584], [2.271, 6.858, 20.568], [0.416, 5.933, 21.949], [-0.508, 3.145, 21.969], [3.195, 5.006, 21.953], [2.259, 2.226, 21.965], [-3.308, 4.071, 21.955]]}}], "notes_on_the_results": {"notes": ["in cell 1 the two interfaces together are rich in the semiconductor's anions, as the search could choose among a face's endings and add atoms; a real contact with fewer to draw on could have another barrier", "the search could add or remove atoms at the chemical potentials given, as if from a reservoir, and the interface energy includes what that gained; had the two crystals been their only source, with pure elements left over, the same cells would give 1.84 J/m², or less if those elements reacted in turn", "the learned potential has this contact's own cell up to 18% from r²SCAN's, so its choice of cells is less sure", "the calculated gap is 0.2 to 0.4 eV narrower than the measured one", "the learned potential has no spin; in r²SCAN the moments were started parallel, and some may have turned over; no other start was tried, though another order may lie lower, and the real crystal may be antiferromagnetic or nonmagnetic"]}, "run_times": ["structure search with the learned potential PET-MAD (84 atoms): 633 s on 16 vCPUs (AMD EPYC).", "r²SCAN relaxation in our DFT code (84 atoms): 907 s on 16 vCPUs (AMD EPYC).", "r²SCAN relaxation of a contact's cell in our DFT code, 2 runs (84 atoms): 124 to 684 s each on 32 vCPUs (AMD EPYC).", "r²SCAN single point of a contact's cell in our DFT code (84 atoms): 160 s on 60 vCPUs (AMD EPYC).", "r²SCAN single point of the bulk semiconductor in our DFT code (2 atoms): 6 s on 16 vCPUs (AMD EPYC).", "r²SCAN single points of the bulk references in our DFT code, 4 runs (1 to 3 atoms): 3 to 6 s each on 16 vCPUs (AMD EPYC).", "r²SCAN relaxation of the bulk contact, strained and unstrained, in our DFT code (1 atoms): 96 s on 4 vCPUs (Intel Xeon)."]}